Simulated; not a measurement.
{"property": "binding energies and charge levels of a defect pair", "host": "α-quartz SiO₂", "formula": "SiO2", "space_group": "P3_221", "defect": "C on a site of O next to an interstitial Cu", "symbol": "C_O–Cu_i", "method": "The defects' values and the gaps are calculated by DFT, and not measured. The main ones are the hybrid HSE06's, with PBE0's and r²SCAN's beside them where those were obtained. The program is the DFT code, a plane-wave PAW code, at 420 eV, with one mean-value k-point in each supercell. In every functional the cell is held at r²SCAN's lattice, and the host's sites and the distances between them are r²SCAN's. At each charge r²SCAN relaxed many starts in the small cell (sites, bonds made or broken, spins and random moves), and the best of those in the main cell. HSE06 then relaxed the best few at the charges that might be stable, with further starts where a carrier might settle on one atom. PBE0, whose gap is wider, relaxed HSE06's lowest states again. Charged cells have Kumagai and Oba's correction (Phys. Rev. B 89, 195205), by our own code, with the static permittivity. Band edges are the perfect crystal's in the same functional, a hybrid's from a coarse mesh plus r²SCAN's change to a fine one, and they aren't shifted to the measured gap. As a check of the size, r²SCAN's lowest structures were relaxed again in the large cell. There is no spin–orbit coupling, dispersion term or vibrational energy. Each run's spin is collinear and fixed. Open shells with no net spin were tried only on dangling bonds in a covalent crystal, or where some moments had turned over by themselves. Holes on separate anions were mostly tried only with parallel spins, so their net spin is undecided.", "known_error": "Against 60 measured levels of pairs, most of them in Si and none a deep one in an oxide, this method's HSE06 missed by 0.09 eV on average and by at most 0.42, so close levels or spins may be in the wrong order, and 14 of the 60 came out metastable or at or beyond a band's edge. Against 18 measured binding energies HSE06 missed by 0.21 eV on average and by at most 0.74, nearly always binding too strongly. Other functionals' values weren't checked against measurements. Levels in wide-gap oxides and nitrides are probably less sure, since they move with the share of exact exchange. The large cell moved about 95% of r²SCAN's levels and bindings by 0.09 eV or less, though it tends to move a layered host's further. Searching 61 defects again, with three times the random moves, found a lower state in HSE06 for 5 of them, by 0.2 to 0.5 eV, and at 7 of 183 stable charges.", "definitions": "The two parts are nearest neighbours of their kinds of site, and an interstitial lies beside its partner or on an atom beside it. A binding energy is the separate parts' energy less the pair's, so it's positive where they attract. At a fixed charge the parts share it in the cheapest way that their counted states allow, which may leave a hole (h⁺) or an electron (e⁻) to the crystal. At a given Fermi level each has its own stable charge, and electrons come and go at that level. A neutral defect is the lowest of its neutral state and its charged ones with their carriers given to the crystal, at the band's edge or self-trapped. Each charge has the lowest sites, shape and spin that were found for it, so a level may join states on unlike sites. Levels are thermodynamic. Stable charges, structures and unlabelled values are HSE06's. A level at or just beyond an edge is of a localised state, and may lie inside the real gap, above all where HSE06's is too narrow. Another functional's values are for the same charges, from its own valence band, and may lie outside its own gap. They're left out where no such state was obtained in it, or its lowest isn't counted. A state isn't counted if a carrier has over 30% of its weight spread on the far half of the atoms, so shallow, hydrogen-like levels are missing, and such a donor or acceptor shows as charged across the gap. Nor is one in which the host breaks down at an extreme charge, by joining its anions with more holes than the parts bring or by further atoms leaving their sites, though most that have a milder charge's shape do count, as do most pairs with v_O at +2. Such states weren't searched in full. A state's energy is its cell's less the perfect cell's, with its electrons exchanged at the valence band's top and no reservoir for its atoms. Its nearest atoms are in Å from its middle. An atom's moment is the spin in its share of the cell, which can be a neighbour's dangling bond's. A small v is a vacancy.", "notes_with_values_in_HSE06_unless_they_name_another_method": ["Some of these results are doubtful; see the notes after them."], "band_gap_eV": {"HSE06": 7.78, "PBE0": 8.55, "r2SCAN": 6.6}, "binding_energies": {"at_fixed_charge": [{"reaction": "C_O(+2) + Cu_i(+1) → C_O–Cu_i(+3)", "binding_eV": {"HSE06": -1.52, "PBE0": -1.53, "r2SCAN": -1.25, "r2SCAN_in_the_large_cell": -1.3}}, {"reaction": "C_O(+1) + Cu_i(+1) → C_O–Cu_i(+2)", "binding_eV": {"HSE06": 0.27, "PBE0": 0.26, "r2SCAN": 0.8, "r2SCAN_in_the_large_cell": 0.78}}, {"reaction": "C_O(0) + Cu_i(+1) → C_O–Cu_i(+1)", "binding_eV": {"HSE06": 1.0, "PBE0": 0.99, "r2SCAN": 1.17, "r2SCAN_in_the_large_cell": 1.16}}, {"reaction": "C_O(-1) + Cu_i(+1) → C_O–Cu_i(0)", "binding_eV": {"HSE06": 2.98, "PBE0": 2.98, "r2SCAN": 3.09, "r2SCAN_in_the_large_cell": 3.08}}, {"reaction": "C_O(-2) + Cu_i(+1) → C_O–Cu_i(-1)", "binding_eV": {"HSE06": 3.39, "PBE0": 3.39, "r2SCAN": 3.4, "r2SCAN_in_the_large_cell": 3.43}}, {"reaction": "C_O(-2) + Cu_i(-1) → C_O–Cu_i(-3)", "binding_eV": {"HSE06": 0.15, "PBE0": 0.16, "r2SCAN": 0.28, "r2SCAN_in_the_large_cell": 0.33}}], "by_fermi_level_in_HSE06": [{"fermi_level": "the valence band's top", "reaction": "C_O(+2) + Cu_i(+2) + e⁻ → C_O–Cu_i(+3)", "doubt": "Undecided, since in HSE06 it would move by -1.8 eV with the rearranged states that aren't counted.", "binding_eV": {"HSE06": -2.9}}, {"fermi_level": "mid-gap", "reaction": "C_O(0) + Cu_i(+1) + e⁻ → C_O–Cu_i(0)", "binding_eV": {"HSE06": 1.77}}, {"fermi_level": "the conduction band's bottom", "reaction": "C_O(-2) + Cu_i(-1) → C_O–Cu_i(-3)", "binding_eV": {"HSE06": 0.15}}], "between_neutral_defects_in_HSE06": {"binding_eV": {"HSE06": 4.34}, "with_their_carriers_in_the_crystal": []}}, "stable_charges_in_HSE06": [3, 2, 1, 0, -1, -3], "charge_transition_levels": [{"transition": "(+3/+2)", "above_valence_band_eV": {"HSE06": 0.44, "PBE0": 0.84, "r2SCAN": -0.72, "r2SCAN_in_the_large_cell": -0.76}, "below_conduction_band_in_HSE06_eV": 7.34}, {"transition": "(+2/+1)", "above_valence_band_eV": {"HSE06": 0.95, "PBE0": 1.34, "r2SCAN": 0.28, "r2SCAN_in_the_large_cell": 0.3}, "below_conduction_band_in_HSE06_eV": 6.83}, {"transition": "(+1/0)", "above_valence_band_eV": {"HSE06": 3.13, "PBE0": 3.52, "r2SCAN": 2.31, "r2SCAN_in_the_large_cell": 2.32}, "below_conduction_band_in_HSE06_eV": 4.66}, {"transition": "(0/-1)", "above_valence_band_eV": {"HSE06": 5.26, "PBE0": 5.66, "r2SCAN": 4.58, "r2SCAN_in_the_large_cell": 4.49}, "below_conduction_band_in_HSE06_eV": 2.52}, {"transition": "(-1/-3)", "above_valence_band_eV": {"HSE06": 7.47, "PBE0": 7.87, "r2SCAN": 6.51, "r2SCAN_in_the_large_cell": 6.52}, "below_conduction_band_in_HSE06_eV": 0.31}], "levels_of_metastable_charges_between": [{"transition": "(-2/-3)", "above_valence_band_eV": {"HSE06": 6.8, "r2SCAN": 5.91}, "below_conduction_band_in_HSE06_eV": 0.98}], "parts_alone": {"C_O": {"stable_charges_in_HSE06": [2, 0, -1, -2], "charge_transition_levels": [{"transition": "(+2/0)", "above_valence_band_eV": {"HSE06": 1.96, "PBE0": 2.35, "r2SCAN": 0.99, "r2SCAN_in_the_large_cell": 1.0}, "below_conduction_band_in_HSE06_eV": 5.82}, {"transition": "(0/-1)", "above_valence_band_eV": {"HSE06": 5.11, "PBE0": 5.51, "r2SCAN": 4.23, "r2SCAN_in_the_large_cell": 4.25}, "below_conduction_band_in_HSE06_eV": 2.68}, {"transition": "(-1/-2)", "above_valence_band_eV": {"HSE06": 5.67, "PBE0": 6.07, "r2SCAN": 4.89, "r2SCAN_in_the_large_cell": 4.83}, "below_conduction_band_in_HSE06_eV": 2.11}], "levels_of_metastable_charges_between": [{"transition": "(+2/+1)", "above_valence_band_eV": {"HSE06": 2.23, "PBE0": 2.62, "r2SCAN": 1.33, "r2SCAN_in_the_large_cell": 1.32}, "below_conduction_band_in_HSE06_eV": 5.55}, {"transition": "(+1/0)", "above_valence_band_eV": {"HSE06": 1.69, "PBE0": 2.08, "r2SCAN": 0.66, "r2SCAN_in_the_large_cell": 0.67}, "below_conduction_band_in_HSE06_eV": 6.1}]}, "Cu_i": {"stable_charges_in_HSE06": [2, 1, -1], "charge_transition_levels": [{"transition": "(+2/+1)", "above_valence_band_eV": {"HSE06": 1.38, "PBE0": 1.76, "r2SCAN": 0.52, "r2SCAN_in_the_large_cell": 0.55}, "below_conduction_band_in_HSE06_eV": 6.41}, {"transition": "(+1/-1)", "above_valence_band_eV": {"HSE06": 5.85, "PBE0": 6.25, "r2SCAN": 4.95, "r2SCAN_in_the_large_cell": 4.97}, "below_conduction_band_in_HSE06_eV": 1.93}], "levels_of_metastable_charges_between": [{"transition": "(+1/0)", "above_valence_band_eV": {"HSE06": 6.47, "r2SCAN": 5.47}, "below_conduction_band_in_HSE06_eV": 1.32}, {"transition": "(0/-1)", "above_valence_band_eV": {"HSE06": 5.24, "r2SCAN": 4.44}, "below_conduction_band_in_HSE06_eV": 2.54}]}}, "states": [{"method": "HSE06", "charge": 3, "stable_for_fermi_levels_eV": [0.0, 0.44], "net_spin_μB": 0, "structure": "One Si lies between the sites, with 3 O at 1.56 to 1.77 Å and 1 C at 1.96 Å. One C lies 0.83 Å from a 2-fold site of O, with 1 O at 1.26 Å and 2 Si at 1.95 to 1.96 Å. One Cu lies between the sites, with 3 O at 1.94 to 2.50 Å. A 4-fold site of Si is empty, 1.39 Å from the Si, 1.11 Å from the C and 2.63 Å from the Cu.", "energy_eV": {"HSE06": -6306.421}, "of_which_Kumagai_Oba_correction_eV": 3.57, "nearest_atoms": ["Si -1.07 -0.28 0.71", "C -0.70 -0.33 -1.21", "Cu 2.06 0.38 0.84", "O 0.09 0.60 -1.54", "O -1.43 1.23 0.86", "O 0.46 -0.68 1.15", "O -2.00 -1.35 1.75", "O 3.77 1.21 0.47", "Si -1.21 -1.88 -2.27", "O -1.71 -2.90 -1.14"], "next_state_found": {"method": "HSE06", "higher_by_eV": {"HSE06": 0.07}, "net_spin_μB": 0, "structure": "One Si lies between the sites, with 3 O at 1.57 to 1.82 Å and 1 C at 1.97 Å. One C lies 0.84 Å from a 2-fold site of O, with 1 O at 1.29 Å, 2 Si at 1.95 to 1.97 Å and 1 Cu at 2.33 Å. One Cu lies between the sites, with 3 O at 1.87 to 2.37 Å and 1 C at 2.33 Å. A 4-fold site of Si is empty, 1.29 Å from the Si, 1.20 Å from the C and 3.28 Å from the Cu."}}, {"method": "HSE06", "charge": 2, "stable_for_fermi_levels_eV": [0.44, 0.95], "net_spin_μB": 1, "structure": "One Cu lies between the sites, with 2 O at 1.86 to 1.89 Å and 1 C at 2.11 Å. One C lies 0.37 Å from a 2-fold site of O, with 2 Si at 1.84 to 1.86 Å and 1 Cu at 2.11 Å. Those two atoms are 2.11 Å apart. Its largest moments, in μB, are 1.28 on C and -0.42 on Cu. With opposed moments it may be a broken-symmetry stand-in, in which case the true spin state and the gaps to other spins may differ.", "energy_eV": {"HSE06": -6305.977}, "of_which_Kumagai_Oba_correction_eV": 1.738, "nearest_atoms": ["Cu 0.61 0.22 -0.83", "C -0.61 -0.22 0.83", "Si -2.00 0.52 -0.14", "Si -0.12 -1.72 1.81", "O -0.94 1.15 -1.28", "O 2.25 -0.70 -0.62"], "next_state_found": {"method": "HSE06", "higher_by_eV": {"HSE06": 0.12}, "net_spin_μB": 1, "structure": "One C lies on a 2-fold site of O, with 1 Cu at 1.84 Å and 2 Si at 1.86 to 1.88 Å. One Cu lies between the sites, with 1 C at 1.84 Å and 3 O at 2.03 to 2.05 Å. Those two atoms are 1.84 Å apart. Its largest moments, in μB, are 0.54 on Cu and 0.29 on C."}}, {"method": "HSE06", "charge": 1, "stable_for_fermi_levels_eV": [0.95, 3.13], "net_spin_μB": 2, "structure": "One Cu lies between the sites, with 1 C at 1.90 Å, 3 O at 2.05 to 2.11 Å and 1 Si at 2.64 Å. One C lies on a 2-fold site of O, with 2 Si at 1.79 to 1.80 Å and 1 Cu at 1.90 Å. Those two atoms are 1.90 Å apart. Its largest moments, in μB, are 1.13 on C and 0.54 on Cu.", "energy_eV": {"HSE06": -6305.029}, "of_which_Kumagai_Oba_correction_eV": 0.506, "nearest_atoms": ["Cu 0.71 0.32 -0.55", "C -0.71 -0.32 0.55", "Si -1.93 0.40 -0.55", "Si -0.20 -1.81 1.42", "O -0.85 1.04 -1.66", "O 2.40 -0.75 -1.15", "O 2.39 1.38 0.16"], "next_state_found": {"method": "HSE06", "higher_by_eV": {"HSE06": 0.08}, "net_spin_μB": 2, "structure": "One C lies on a 2-fold site of O, with 2 Si at 1.79 to 1.80 Å and 1 Cu at 1.86 Å. One Cu lies between the sites, with 1 C at 1.86 Å and 3 O at 2.01 to 2.24 Å. Those two atoms are 1.86 Å apart. Its largest moments, in μB, are 1.09 on C and 0.58 on Cu."}}, {"method": "HSE06", "charge": 0, "stable_for_fermi_levels_eV": [3.13, 5.26], "net_spin_μB": 1, "structure": "One C lies on a 2-fold site of O, with 2 Si at 1.76 Å and 1 Cu at 1.82 Å. One Cu lies between the sites, with 1 C at 1.82 Å and 1 O at 1.94 Å. Those two atoms are 1.82 Å apart. Its largest moments, in μB, are 0.71 on C and 0.12 on Cu.", "energy_eV": {"HSE06": -6301.901}, "of_which_Kumagai_Oba_correction_eV": 0, "nearest_atoms": ["C -0.78 -0.46 0.10", "Cu 0.78 0.46 -0.10", "Si -0.26 -1.97 0.85", "Si -1.89 0.22 -1.08", "O 2.50 1.33 -0.29"], "next_state_found": {"method": "HSE06", "higher_by_eV": {"HSE06": 0.52}, "net_spin_μB": 1, "structure": "One C lies 0.49 Å from a 2-fold site of O, with 2 Si at 1.77 Å and 1 Cu at 1.89 Å. One Cu lies between the sites, with 1 C at 1.89 Å, 3 O at 2.06 to 2.60 Å and 1 Si at 2.60 Å. Those two atoms are 1.89 Å apart. Its largest moments, in μB, are 0.73 on C and 0.11 on Cu."}}, {"method": "HSE06", "charge": -1, "stable_for_fermi_levels_eV": [5.26, 7.47], "net_spin_μB": 0, "structure": "One Si lies between the sites, with 3 O at 1.63 to 1.71 Å and 1 C at 1.75 Å. One C lies 0.32 Å from a 2-fold site of O, with 3 Si at 1.75 Å. One Cu lies between the sites, with 2 O at 1.79 to 1.88 Å. A 4-fold site of Si is empty, 1.56 Å from the Si, 3.30 Å from the C and 1.43 Å from the Cu.", "energy_eV": {"HSE06": -6296.638}, "of_which_Kumagai_Oba_correction_eV": 0.188, "nearest_atoms": ["Si 0.23 -0.57 -0.27", "C -0.17 -1.79 -1.45", "Cu -0.41 1.79 0.94", "O -0.10 -0.95 1.29", "O 1.73 0.07 -0.15", "O -0.70 0.80 -0.63", "Si -1.15 -1.38 -2.84", "Si 0.32 -3.42 -1.02", "O 0.30 1.89 2.57"], "next_state_found": {"method": "HSE06", "higher_by_eV": {"HSE06": 0.03}, "net_spin_μB": 0, "structure": "One Si lies between the sites, with 3 O at 1.62 to 1.68 Å and 1 C at 1.76 Å. One C lies 0.40 Å from a 2-fold site of O, with 3 Si at 1.75 to 1.76 Å. One Cu lies between the sites, with 3 O at 1.88 to 2.13 Å. A 4-fold site of Si is empty, 1.46 Å from the Si, 3.22 Å from the C and 2.11 Å from the Cu."}}, {"method": "HSE06", "charge": -2, "stable_for_fermi_levels_eV": null, "net_spin_μB": 1, "structure": "One Si lies between the sites, with 3 O at 1.63 to 1.66 Å and 1 C at 1.77 Å. One C lies 0.42 Å from a 2-fold site of O, with 3 Si at 1.75 to 1.77 Å. One Cu lies between the sites, with 1 O at 1.86 Å and 1 Si at 2.38 Å. A 4-fold site of Si is empty, 1.43 Å from the Si, 3.20 Å from the C and 2.42 Å from the Cu. Its largest moments, in μB, are 0.33 on Cu and 0.24 on Si.", "energy_eV": {"HSE06": -6288.498}, "of_which_Kumagai_Oba_correction_eV": 0.996}, {"method": "HSE06", "charge": -3, "stable_for_fermi_levels_eV": [7.47, 7.78], "net_spin_μB": 0, "structure": "One Si lies between the sites, with 4 O at 1.58 to 1.66 Å and 1 Cu at 2.59 Å. One Si lies between the sites, with 3 O at 1.60 to 1.66 Å and 1 C at 1.77 Å. One O lies between the sites, with 2 Si at 1.59 to 1.73 Å. One Cu lies 0.84 Å from a 2-fold site of O, with 1 O at 1.87 Å and 2 Si at 2.16 to 2.59 Å. One C lies 0.37 Å from a 2-fold site of O, with 3 Si at 1.74 to 1.77 Å. A 4-fold site of Si is empty, 1.04 Å from the Si, 4.60 Å from the Si and 2.63 Å from the O. A 4-fold site of Si is empty, 2.56 Å from the Si, 1.56 Å from the Si and 2.64 Å from the O. The two empty sites are 3.06 Å apart.", "energy_eV": {"HSE06": -6281.693}, "of_which_Kumagai_Oba_correction_eV": 2.443, "nearest_atoms": ["Si 1.03 1.09 0.84", "Si -0.71 -1.73 -1.35", "O 1.94 0.32 -0.21", "Cu -0.99 2.19 2.04", "C -1.20 -3.01 -2.47", "O -0.51 0.76 0.93", "O 0.85 -1.41 -1.39", "O 1.29 2.68 0.51", "O -1.02 -2.11 0.22", "O -1.57 -0.36 -1.71", "O 1.72 0.96 2.35", "Si 1.94 -0.26 -1.84", "Si -2.07 -2.54 -3.89", "Si -0.63 -4.61 -2.06", "Si -0.69 3.90 3.33"], "next_state_found": {"method": "HSE06", "higher_by_eV": {"HSE06": 0.31}, "net_spin_μB": 0, "structure": "One Si lies between the sites, with 3 O at 1.63 to 1.65 Å and 1 C at 1.78 Å. One C lies 0.42 Å from a 2-fold site of O, with 3 Si at 1.75 to 1.78 Å. One Cu lies between the sites, with 1 O at 1.87 Å and 1 Si at 2.21 Å. A 4-fold site of Si is empty, 1.43 Å from the Si, 3.20 Å from the C and 2.68 Å from the Cu."}}], "search": {"charges_tried": [-5, -4, -3, -2, -1, 0, 1, 2, 3, 4, 5], "r2SCAN_relaxations_in_the_small_cell": 716, "r2SCAN_relaxations_in_the_main_cell": 88, "HSE06_relaxations": 41}, "host_crystal": {"lattice": "relaxed in r²SCAN", "primitive_cell_Å": ["4.9208 0.0000 0.0000", "-2.4604 4.2615 0.0000", "0.0000 0.0000 5.4165"], "atoms_Å": ["Si 2.3079 0.0000 3.6110", "Si -1.1539 1.9987 1.8055", "Si 1.3064 2.2628 0.0000", "O -1.0889 3.1153 2.9720", "O 0.3069 1.7608 1.1665", "O 0.7820 3.6469 4.7775", "O 3.2424 0.6146 2.4444", "O 1.3715 1.1462 4.2499", "O 2.7673 2.5007 0.6389"], "static_permittivity_in_r2SCAN_xx_yy_zz": [4.4, 4.4, 4.6], "supercells": {"small": {"atoms": 72, "nearest_image_Å": 10.1}, "main": {"atoms": 144, "nearest_image_Å": 13, "matrix": [[-2, 1, 0], [-2, -3, 0], [2, 1, 2]], "k_point": [0.23, -0.23, -0.25]}, "large": {"atoms": 288, "nearest_image_Å": 16.9}}}, "notes_on_the_results": {"notes_with_values_in_HSE06_unless_they_name_another_method": ["C_O–Cu_i(+3) has a charge correction of 3.6 eV, so its energy is less sure.", "C_O–Cu_i(+1) has another spin within 0.1 eV, so its spin is undecided.", "C_O–Cu_i(-3) has more of the host's atoms off their sites than at -1, so its further carriers may be held by the rearranged host as much as by the defect.", "C_O–Cu_i(-3) fits a point charge poorly, so its correction may be off by 0.2 eV, by a rough estimate.", "C_O–Cu_i(+3) has a state in which atoms of the host have joined or left their sites, which isn't counted, whether the host or a guest holds the further holes. It would lie under the less positive charges for a Fermi level below 0.50 eV. The state that is given lies 0.05 eV above it.", "C_O–Cu_i(+4) has a state in which atoms of the host have joined or left their sites, which isn't counted, whether the host or a guest holds the further holes. It would lie under the less positive charges for a Fermi level below 0.55 eV.", "C_O–Cu_i(+5) has a state in which atoms of the host have joined or left their sites, which isn't counted, whether the host or a guest holds the further holes. It would lie under the less positive charges for a Fermi level below 0.16 eV.", "C_O(+3) has a state in which atoms of the host have joined or left their sites, which isn't counted, whether the host or a guest holds the further holes. It would lie under the less positive charges for a Fermi level below 0.35 eV.", "C_O(+4) has a state in which atoms of the host have joined or left their sites, which isn't counted, whether the host or a guest holds the further holes. It would lie under the less positive charges for a Fermi level below 1.23 eV.", "Cu_i(-1) has more of the host's atoms off their sites than at +1, so its further carriers may be held by the rearranged host as much as by the defect."]}, "run_times": ["search of many r²SCAN relaxations, four at a time, in the small cell, 15 runs (72 to 73 atoms): 650 to 1,849 s each on 16 vCPUs (AMD EPYC, Intel Xeon).", "r²SCAN relaxation, in the main cell, 89 runs: 29 to 363 s each on 8 vCPUs (AMD EPYC, Intel Xeon).", "HSE06 band edges, in the primitive cell (9 atoms): 14 s on 32 vCPUs (AMD EPYC).", "r²SCAN band edges, in the primitive cell, 2 runs (9 atoms): 5 to 16 s each on 32 vCPUs (AMD EPYC).", "HSE06 relaxation, in the main cell, 42 runs: 5 to 25 s each on one H100.", "HSE06 relaxation, in the main cell, which ended unfinished: 28 s on one H100.", "r²SCAN relaxation, in the large cell: 27 s on 32 vCPUs (AMD EPYC).", "r²SCAN relaxation, in the large cell, 6 runs: 6 to 9 s each on one H100.", "PBE0 relaxation, in the main cell, 7 runs: 5 to 8 s each on one H100.", "PBE0 band edges, in the primitive cell (9 atoms): 12 s on 32 vCPUs (AMD EPYC)."]}